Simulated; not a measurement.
{"formula": "MnV4S8", "space_group": "F-43m", "property": "magnetic ground state among collinear orders", "method": {"name": "r²SCAN", "program": "dft", "known_error": "On insulators without a U in our tests, it told rightly whether a magnet has a net moment or is an antiferromagnet in 124 of 135, missed measured ordered moments by 0.4 μB on average, and gave an order to 9 of 22 that really have none. Its competing phases and elements may have used any of our builds. Put on one zero, their energies agreed within 0.13 meV per atom in nine of ten, but about one magnetic run in fifty ended in another state."}, "notes": ["The moments are spins alone, and a site's is that within a sphere whose radius is about 0.4 of its atom's shortest bond.", "A label such as S1 counts that element's sites, in the structure's order."], "caution": "Some of these results are doubtful; see the notes after them.", "structure": {"cell": {"a": 9.83}, "sites": [["Mn", "4a", 0, 0, 0], ["V", "16e", 0.3891, 0.3891, 0.3891], ["S", "16e", 0.137, 0.137, 0.137], ["S", "16e", 0.6252, 0.6252, 0.6252]], "relaxed_in": "r²SCAN", "starting_structure": "a calculated one from the Alexandria database"}, "values": {"magnetic_order": "ferromagnetic", "kind_of_order_is_decided_in_this_method": true, "net_moment_μB_per_formula_unit": 11.0, "magnetisation_T": 0.54, "site_moments_μB": {"Mn": 3.99, "V": 1.47, "S1": -0.06, "S2": -0.1}, "list_of_orders": [{"order": "parallel spins", "energy_meV_per_magnetic_atom": 0}, {"order": "spins opposed in none of the V–V pairs at 3.08 Å, 2/3 at 3.87 Å and 1/3 of the Mn–V pairs at 4.12 Å", "energy_meV_per_magnetic_atom": 22}, {"order": "parallel spins on Mn with V opposed", "energy_meV_per_magnetic_atom": 29}]}, "ground_state": {"method": "r²SCAN", "program": "dft", "energy_above_hull_meV_per_atom": 0}, "notes_on_the_results": {"notes": ["By their coarse meshes of k-points, the list's energies can be several meV off.", "This is the lowest state found from ten collinear starts. The list's distances and energies, per Mn or V atom, are from rougher runs with fewer k-points, on the structure relaxed from parallel spins. With the two compared states relaxed and with the full k-points, the best other state lies 21 meV per Mn or V atom higher. The list leaves out further states, from +30 up.", "Without a U, the gap in r²SCAN of a compound with moments on an open d shell can be several times too narrow."]}}